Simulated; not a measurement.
{"formula": "Sc3Ir2Si4", "space_group": "C2/m", "property": "electric field gradients and quadrupole couplings", "method": {"name": "r²SCAN", "program": "dft", "known_error": "These runs use's own PAW data, which differ from the ground state's."}, "notes": ["The gradients are for atoms at rest. Vzz is the tensor's principal value of largest size. A coupling is the size of eQVzz/h, for the isotope's tabulated quadrupole moment Q (Stone, IAEA, INDC(NDS)-0833, 2021). A site's number counts its element's sites in the structure's order.", "Spin–orbit coupling is left out, which can move the gradients at and beside Ir. In our tests it moved some heavy elements' by next to nothing, and Bi's in Bi₂Se₃ by over half."], "caution": "Some of these results are doubtful; see the notes after them.", "structure": {"cell": {"a": 10.189, "b": 4.056, "c": 7.648, "beta": 110.06}, "sites": [["Sc", "2a", 0, 0, 0], ["Sc", "4i", 0.3787, 0, 0.304], ["Ir", "4i", 0.3181, 0, 0.6441], ["Si", "4i", 0.0842, 0, 0.4069], ["Si", "4i", 0.2747, 0, 0.9273]], "relaxed_in": "r²SCAN", "starting_structure": "a calculated one from the Alexandria database"}, "values": {"sites": {"Sc1": {"Vzz_1e21_V_per_m2": -2.01, "asymmetry": 0.14, "isotope": "45Sc", "quadrupole_coupling_size_MHz": 10.7, "highest_NQR_line_MHz": 2.29}, "Sc2": {"Vzz_1e21_V_per_m2": -1.63, "asymmetry": 0.83, "isotope": "45Sc", "quadrupole_coupling_size_MHz": 8.69, "highest_NQR_line_MHz": 1.72}, "Ir": {"Vzz_1e21_V_per_m2": 16.0, "asymmetry": 0.95, "Vzz_axis": "at 60° to its shortest bond (to Si)", "isotope": "191Ir", "quadrupole_coupling_size_MHz": 315, "highest_NQR_line_MHz": 179}, "Si1": {"Vzz_1e21_V_per_m2": -3.58, "asymmetry": 0.85}, "Si2": {"Vzz_1e21_V_per_m2": -4.09, "asymmetry": 0.64}}}, "ground_state": {"method": "r²SCAN", "program": "dft", "energy_above_hull_meV_per_atom": 47, "magnetic_order": "none"}, "notes_on_the_results": {"notes": ["By Löwdin's projections in the DFT code, Ir's d orbitals hold 8.13 electrons, and dxy + dx²−y² − (dxz + dyz)/2 − dz² is +0.06, with z along the axis of Vzz. These counts move charge from anions to cations, so they compare only between sites with like neighbours, and to about 0.03 electron. A positive imbalance makes Vzz more positive, but uneven p orbitals, which aren't counted, often outweigh it.", "The gradient at Ir is less sure than the known error says.", "At Sc1, Sc2, Si1 and Si2, a coarser mesh of k-points may change the gradient by up to a quarter, or by 0.04 × 10²¹ V/m² where it is small.", "Where the asymmetry is near 1, Vzz's sign and axis say little.", "The remaining notes are on the crystal's structure and ground state.", "Another structure of this formula, one built by analogy with a form of Sc₃Ni₂Si₄, in space group Pnma, lies 45 meV per atom below the crystal."]}, "run_times": {"this_property": ["r²SCAN single point with electric field gradients (9 atoms, 2,800 k-points): 37 s on 16 vCPUs (Intel Xeon).", "r²SCAN single point with electric field gradients on a coarser k-mesh as a check (9 atoms, 1,512 k-points): 88 s on 4 vCPUs (Intel Xeon).", "r²SCAN single point (9 atoms, 576 k-points): 10 s on 16 vCPUs (AMD EPYC).", "Together these used 18 vCPU-minutes."]}}